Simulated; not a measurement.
{"formula": "RuRh6Pt5", "space_group": "Immm", "property": "Mössbauer parameters", "of": {"nucleus": "99Ru"}, "method": {"name": "r²SCAN", "program": "dft", "known_error": "In our tests its isomer shifts missed 11 measured ones by 0.06 mm/s on average, of a range of 1.9."}, "notes": ["The parameters are for atoms at rest. Velocities are for the γ ray of 89.4 keV. The coupling is eQVzz, for the excited level's tabulated quadrupole moment Q of +231 mb (Stone, IAEA, INDC(NDS)-0833, 2021).", "The isomer shift is against Ru metal, from the density at the nucleus by a straight line that is fitted to the measured shifts of 11 sites. Four of those are complex ions, which we calculated in salts of our own choice. We haven't compared this nucleus's calculated couplings with measured ones.", "Spin–orbit coupling is left out, which can move the gradients at and beside Pt. In our tests it moved some heavy elements' by next to nothing, and Bi's in Bi₂Se₃ by over half."], "caution": "Some of these results are doubtful; see the notes after them.", "values": {"sites": {"Ru": {"isomer_shift_mm_per_s": -0.16, "quadrupole_coupling_mm_per_s": 0.02}}}, "structure": {"cell": {"a": 3.849, "b": 7.714, "c": 11.59}, "sites": [["Ru", "2a", 0, 0, 0], ["Rh", "4h", 0, 0.2564, 0.5], ["Rh", "8l", 0, 0.2473, 0.1649], ["Pt", "2d", 0.5, 0, 0.5], ["Pt", "4i", 0, 0, 0.3349], ["Pt", "4j", 0.5, 0, 0.1637]], "relaxed_in": "r²SCAN", "starting_structure": "a calculated one from the Alexandria database"}, "ground_state": {"method": "r²SCAN", "program": "dft", "energy_above_hull_meV_per_atom": 7, "magnetic_order": "none", "kind_of_order_is_decided_in_this_method": false}, "notes_on_the_results": {"notes": ["At Ru, a coarser mesh of k-points changes the quadrupole coupling by 0.01 mm/s.", "So its gradient, in 10²¹ V/m², isn't given as a value: Vzz = +0.23 along c and η = 0.72.", "By Löwdin's projections, Ru's d orbitals hold 7.15 electrons, and dxy + dx²−y² − (dxz + dyz)/2 − dz² is +0.01, with z along the axis of Vzz. These counts move charge from anions to cations, so they compare only between sites with like neighbours, and to about 0.03 electron. A positive imbalance makes Vzz more positive, but uneven p orbitals, which aren't counted, often outweigh it.", "The remaining notes are on the crystal's structure and ground state.", "The magnetic order is undecided, since the lowest states are too close to rank with confidence."]}, "run_times": {"this_property": ["r²SCAN single point with electric field gradients, 2 runs (12 atoms): 7 s (540 k-points) and 17 s (1,080 k-points) on 16 vCPUs (AMD EPYC).", "r²SCAN single point (12 atoms, 540 k-points): 15 s on 16 vCPUs (Intel Xeon).", "Together these used 10 vCPU-minutes."]}}